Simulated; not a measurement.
{"formula": "GdNi", "space_group": "Cmcm", "property": "relaxed structure and ground state", "method": {"name": "BEEF-vdW", "program": "VASP 6.6.1", "in_general": "The crystal is relaxed with density functional theory in VASP, a plane-wave PAW code, using BEEF-vdW, a nonlocal van der Waals functional that was trained on molecules, solids and surfaces, with spin. DFT starts from a learned potential's guess (PET-MAD or PET-OMat) where that lies near the starting structure, and from the starting structure too where the guess goes far. A few collinear magnetic orders are tried wherever a moment survives, and the relaxation keeps the starting symmetry unless such an order lowers it. All this is at 0 K, for perfectly ordered crystals, without zero-point energy, spin–orbit coupling or a Hubbard U. VASP gives the energies, forces and stresses, and our own optimiser moves the atoms and the cell, with the stress corrected for the finite cutoff."}, "structure": {"cell": {"a": 3.79, "b": 10.486, "c": 4.261}, "sites": [["Gd", "4c", 0, 0.1384, 0.25], ["Ni", "4c", 0, 0.4256, 0.25]], "relaxed_in": "BEEF-vdW", "starting_structure": "a measured one from the Crystallography Open Database", "before_relaxation": {"space_group": "Cmcm", "cell": {"a": 3.778, "b": 10.365, "c": 4.221}, "sites": [["Gd", "4c", 0, 0.14, 0.25], ["Ni", "4c", 0, 0.428, 0.25]]}}, "values": {"volume_Å3_per_atom": 21.17, "density_g_per_cm3": 8.47, "formation_energy_eV_per_atom": -0.429, "band_gap_eV": 0.0, "magnetic_order": "antiferromagnetic", "net_spin_moment_μB_per_formula_unit": 0.0, "largest_atomic_spin_moment_μB": 6.98}, "measured": ["Measured at an unlisted temperature: a = 3.778 Å, b = 10.365 Å and c = 4.221 Å (Blanco et al., Journal of Physics: Condensed Matter 4, 8233, 1992; COD 1539780). The relaxed volume is 2.5% larger. In the measured cell, the relaxed fractional coordinates put every atom within 0.03 Å of its measured place."], "notes_on_the_results": {"notes": ["Relaxed GdNi: space group Cmcm, 4 atoms in the primitive cell, 21.17 Å³ per atom, 8.47 g/cm³", "Neighbours: Gd has 7 Ni (6 at 2.93 and 1 at 3.01 Å) and 8 Gd (2 at 3.60, 4 at 3.69 and 2 at 3.79 Å). Ni has 2 Ni at 2.64 Å (108° apart) and 7 Gd (6 at 2.93 and 1 at 3.01 Å).", "Formation energy: −0.429 eV per atom, from hcp Gd (space group P6_3/mmc, antiferromagnetic in BEEF-vdW, unlike the real metal) and ferromagnetic fcc Ni (space group Fm-3m).", "Magnetism: undecided, since the lowest states are too close to rank with confidence. One has a net moment of 7.2 μB per formula unit, and the results here are for another, which is antiferromagnetic, with no net moment. Spins are opposed in all of the Gd–Gd pairs at 3.60 Å and in half at 3.69 Å. The spins form (110) layers 1.0 to 2.6 Å apart, two up and two down. The moments within atomic spheres, whose radii are about 0.4 of each atom's shortest bond and so grow with it, are Gd ±6.98, Ni ±0.04 μB.", "This is the lowest state found from nine collinear starts. On the structure relaxed from parallel spins, rougher runs with fewer k-points give the states these energies in meV per Gd, by the share of Gd–Gd pairs that are opposed: this order (all at 3.60 Å, half at 3.68 Å and all at 3.80 Å), −2.4; parallel, 0; half at 3.60 Å, half at 3.68 Å and all at 3.80 Å, +0.5; half at 3.60 Å, half at 3.68 Å and none at 3.80 Å, +3.8. With each relaxed and with the full k-points, this state lies 2.3 meV per Gd below parallel spins. The list leaves out further states, from +5.2 up.", "Band gap (BEEF-vdW): none, so it is a metal. The density of states at the Fermi level, averaged over about 0.1 eV, is 0.82 per eV per atom."]}, "run_times": {"this_calculation": ["VASP, BEEF-vdW single point, 13 runs (spin-polarised): from 1.8 min (4 atoms, 75 k-points, light settings) to 54 min (8 atoms, 720 k-points) on 16 vCPUs, summing to 2.0 h.", "The learned potential PET-OMat, finite-difference Hessian to precondition DFT's relaxation, 4 runs: from 8 s to 10 s (both of those: 4 atoms) on 4 vCPUs (Intel Xeon), summing to 35 s.", "VASP, BEEF-vdW relaxation, 4 runs (spin-polarised): from 6.9 min (4 atoms, 216 k-points, 4 steps) to 3.4 h (8 atoms, 720 k-points, 7 steps) on 16 vCPUs, summing to 4.6 h.", "VASP, BEEF-vdW single point with band energies (8 atoms, 720 k-points, bands at 216 k-points, spin-polarised): 51 min on 16 vCPUs (Intel Xeon).", "Together these used 119 vCPU-hours."]}}